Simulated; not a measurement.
{"fragment": "Ta(HN(CH3)2)(N(CH3)2)2(NH)", "formula": "TaC6H20N4", "face": "ε-TaN(10-11)", "about": "Part of a network of reactions for the thermal atomic layer deposition of TaN on itself. The slab was cut from the crystal at rev-vdW-DF2's lattice (a = 5.210, c = 2.913 Å), and is 9.2 Å thick, with its lowest 58% of atoms held and N outermost. In rev-vdW-DF2 it had the lowest surface energy of 12 endings with the film's own formula, of 4 low-index faces that aren't polar, each in its smallest cell. In rev-vdW-DF2's tests of this slab with Cl, CO and an adatom, a finer k-mesh than the energies' moved an energy of adsorption by up to 0.02 eV (0.7%), a wider cell (where the site was the same) by 0.006 eV (0.3%), and more held layers by 0.03 eV (1.1%), where the percentages are of those energies' mean size. Vibrations are taken on a rigid slab, so by the reduced mass the stretch of a bond to one of its N, other than H's, can be a quarter or more too low. The film is taken to be this form of the crystal, though it may grow in another, or be amorphous.", "method": "Plane-wave PAW DFT. rev-vdW-DF2 made the structures and vibrations, from starts that learned potentials proposed, and r²SCAN+rVV10, optB88-vdW and RPBE are single points on those structures. optB88-vdW is close kin to rev-vdW-DF2, so their agreement shows little, and RPBE has no dispersion, so it binds large fragments too weakly. A star marks what is adsorbed. Each fragment is alone in its cell on a clean face, where a film that grows is crowded and rough. Energies are electronic, with no zero-point energy unless they say so. The slab is Ta84N84, with its lowest 98 atoms held, in a cell of 1.96 nm² by 27.5 Å, with a dipole correction. Its k-mesh is 2×2 shifted for structures and 2×2 shifted for energies, which are extrapolated from a Gaussian smearing of 0.2 eV. Each energy had a search for lower electronic states. rev-vdW-DF2's also tested for a magnet, and the other methods have spin only where it found one. Free molecules and solids were relaxed in rev-vdW-DF2 too, in cells and meshes of their own, and each method has one cutoff for them and the slab. Atoms count as bonded within 1.22 times the sum of their covalent radii plus 0.1 Å, and hollows of different stacking aren't told apart. Wavenumbers are with the slab held still, so by the reduced mass the stretch of a bond to one of its atoms is too low, by up to about half where that atom is much the lighter.", "search": "The learned potential PET-MAD relaxed 112 starts, which were made by docking it at random sites. It then tried 96 changes to the lowest. Another learned potential relaxed 144 more starts. DFT relaxed 4 of the proposed structures.", "known_errors": ["Against 9 binding energies of H, O and small molecules on Ru, Rh and Ir, derived from measurements, the mean absolute error was 0.33 eV (29% of the mean size) in rev-vdW-DF2, 0.49 (43%) in r²SCAN+rVV10, 0.33 (29%) in optB88-vdW and 0.29 (25%) in RPBE. In rev-vdW-DF2, all of them were too strong. RPBE's error is mostly that of NH₃ and two alkanes, which it binds too weakly or not at all. In rev-vdW-DF2, 7 differences between them of over 0.2 eV (0.61 on average) were 25% off, and 100% had the right sign. So rev-vdW-DF2 missed our pass mark (0.2 eV and 25%, with differences under 50% off and 85% right in sign). Trends between faces are barely tested. No measured case had a halogen, a precursor or a large ligand, or was on Mo or a compound.", "In all 26 whole reactions that were checked against tabulated enthalpies (of metal halides, carbonyls and RuO₄), all four methods put the way from the gaseous precursor to the film too far uphill, by a mean 1.6 to 1.9 eV a molecule (47% to 57% of the mean size). Their spread doesn't show this error, and how it's shared among the steps is unknown.", "A random 75 early fragments were searched again, about three times as hard and from another seed. In rev-vdW-DF2 that found a state over 0.1 eV lower (3% of a mean formation energy) in 6 of them, by at most 0.8 eV. The larger ones among them had had about 50 to 65 starts on PET-MAD, where later ones have 112."], "first_starts_that_became_something_else_on_PET-MAD": {"Ta(HN(CH3)2)(N(CH3)2)(NH)* + N(CH3)2*": 4, "Ta(N(CH3)2)2(NH)* + HN(CH3)2*": 3, "Ta(N(CH3)2)(NH)* + HN(CH3)2* + N(CH3)2*": 1, "Ta(N(CH3)2)3(NH)* + H*": 1}, "formation_energy_eV": {"reaction": "Ta(solid) + 6 CH4(g) + 4 NH3(g) → Ta(HN(CH3)2)(N(CH3)2)2(NH)* + 8 H2(g)", "rev-vdW-DF2": 0.09, "r²SCAN+rVV10": 0.3, "optB88-vdW": -0.38, "RPBE": 4.06, "range": "4.44 eV, 368% of their mean size (0.68 eV without RPBE)", "signs": "differ"}, "in_rev-vdW-DF2": {"bonded": "Ta to 1 N and 4 Ta; N to 1 Ta; N to 2 Ta", "bonds_to_the_slab_Å": {"Ta1–N(s)": [2.23], "Ta1–Ta(s)": [2.92, 3.09, 3.37, 3.41], "N16–Ta(s)": [2.23], "N30–Ta(s)": [2.12, 2.31]}, "own_bonds_Å": {"Ta1–N6": 2.26, "C2–N6": 1.48, "N6–C8": 1.49, "Ta1–N16": 2.17, "C12–N16": 1.49, "N16–C17": 1.48, "Ta1–N25": 2.05, "C21–N25": 1.46, "N25–C26": 1.46, "Ta1–N30": 2.08}, "bader_charge_e": -0.11, "bader_charges_e": {"Ta1": 1.96, "C2": 0.28, "N6": -1.06, "C8": 0.28, "C12": 0.27, "N16": -1.19, "C17": 0.3, "C21": 0.33, "N25": -1.11, "C26": 0.34, "N30": -1.42}, "work_function_eV": {"clean": 4.27, "with_it": 3.29}, "d_band_centre_of_the_bonded_atoms_when_clean_eV": 0.9, "largest_move_of_a_slab_atom_Å": 0.19, "wavenumbers_cm-1": "53 62 74 84 97 106 127 132 134 155 162 177 186 193 212 223 232 235 255 264 265 289 300 308 338 373 428 442 457 479 514 531 541 806 874 878 904 930 997 1006 1035 1038 1042 1059 1066 1084 1089 1108 1123 1126 1192 1197 1221 1244 1376 1381 1387 1404 1408 1409 1411 1415 1417 1424 1428 1433 1439 1443 1444 1450 1453 1459 1463 2844 2861 2877 2893 2894 2915 2925 2926 2949 2979 2998 3001 3006 3008 3016 3017 3040 3050 3066 3338", "poses_and_their_eV_above_it_on_the_structures_mesh": [["Ta to 1 N and 4 Ta; N to 1 Ta; N to 2 Ta", 0.0], ["Ta to 2 N and 4 Ta; N to 1 Ta; N to 2 Ta", 0.53]], "structure_Å": "Ta1 0.00 0.00 1.48; C2 0.34 2.93 2.72; H3 -0.57 3.12 2.13; H4 0.93 3.86 2.77; H5 0.06 2.61 3.73; N6 1.14 1.86 2.07; H7 1.43 2.19 1.13; C8 2.38 1.62 2.85; H9 2.98 0.85 2.35; H10 2.98 2.55 2.90; H11 2.13 1.31 3.87; C12 2.00 -2.22 2.44; H13 2.77 -1.52 2.11; H14 2.38 -3.24 2.27; H15 1.83 -2.10 3.53; N16 0.74 -2.03 1.68; C17 -0.27 -2.98 2.21; H18 -0.40 -2.82 3.29; H19 0.05 -4.02 2.03; H20 -1.24 -2.84 1.72; C21 -0.05 -0.21 4.51; H22 0.96 -0.54 4.22; H23 0.06 0.65 5.20; H24 -0.51 -1.04 5.09; N25 -0.86 0.12 3.34; C26 -2.17 0.57 3.80; H27 -2.73 1.07 3.00; H28 -2.06 1.29 4.63; H29 -2.78 -0.27 4.18; N30 -1.99 0.03 0.88; H31 -2.75 -0.24 1.52; Ta(s) 0.46 0.77 -1.30; Ta(s) -2.01 -1.59 -0.77; Ta(s) -2.19 1.64 -0.48; Ta(s) 1.27 -2.01 -0.49; N(s) 1.78 -0.06 0.14"}, "run_times": ["a search for a fragment's poses with the learned potential PET-MAD (199 atoms): 1,889 s on 16 vCPUs (AMD EPYC).", "relaxations with a learned potential, and not DFT (199 atoms): 52 s on one shared H100.", "rev-vdW-DF2 relaxation of a slab, 5 runs (168 to 199 atoms): 202 to 2,692 s each on 16 vCPUs (AMD EPYC, Intel Xeon).", "a run of the DFT code that needed more memory, 2 runs (168 to 199 atoms): 312 to 400 s each on 16 vCPUs (AMD EPYC).", "rev-vdW-DF2 single point on a slab, with a search for lower electronic states, 2 runs (168 to 199 atoms): 890 to 1,232 s each on 32 vCPUs (AMD EPYC).", "r²SCAN+rVV10 single point on a slab, with a search for lower electronic states, 2 runs (168 to 199 atoms): 1,000 to 1,083 s each on 16 vCPUs (Intel Xeon).", "optB88-vdW single point on a slab, with a search for lower electronic states, 2 runs (168 to 199 atoms): 192 to 496 s each on 16 vCPUs (AMD EPYC, Intel Xeon).", "RPBE single point on a slab, with a search for lower electronic states, 2 runs (168 to 199 atoms): 396 to 431 s each on 16 vCPUs (Intel Xeon).", "rev-vdW-DF2 single point on a slab, with a search for lower electronic states (168 atoms): 192 s on 16 vCPUs (AMD EPYC).", "rev-vdW-DF2 force constants of an adsorbate by finite differences in the DFT code, 6 runs (199 atoms): 3,272 to 6,328 s each on 16 vCPUs (AMD EPYC, Intel Xeon)."]}